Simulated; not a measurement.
{"formula": "YMg6Zr", "space_group": "P4/mmm", "property": "orbital make-up of the electronic states", "method": {"name": "r²SCAN, with Löwdin's projections of the states", "program": "our DFT code", "known_error": "In our tests on 61 crystals, our DFT code and VASP agreed within 0.05 eV on a centre and 1 point on a share nine times in ten, but another choice of orbitals often changes a share by 10 to 60% of itself, and typically moves a centre by 0.1 eV, or by 0.3 for an early metal's d and 0.7 for a metal's p."}, "notes": ["Our DFT code projects the states on free atoms' orbitals, made orthogonal by Löwdin's method, and our own script averages over energy, so counts and shares are approximate.", "A shell's centre is the mean energy of the middle 80% of its filled states, over all its element's atoms, and its marks are the means around their 10% and 90% points. Its count includes its share of the bonds, so a formally empty shell has one too.", "Energies are from the Fermi level, and states are counted down to −17 eV. A shell may have gaps between its marks, so its centre is a mean and needn't be a level. Weight in a distant band can pull a mark far out, and the centre too.", "Densities of states are of both spins, and are converged to about 5%, except beside narrow peaks and in dips. Those at the Fermi level are averaged over about 0.1 eV, so beside a steep edge they take in its tail.", "The d shell of Y is wide enough to take in part of the neighbours' states, so its weight in the filled states and at the Fermi level can be too high.", "The remaining notes are on the crystal's structure and ground state.", "r²SCAN can give a metal moments that are too large, or that the real one lacks, and can choose the wrong order."], "caution": "Some of these results are doubtful; see the notes after them.", "values": {"filled_shells": {"Y 4d": {"electrons_per_atom": 3.0, "centre_eV": -1.11, "lower_mark_eV": -3.0, "upper_mark_eV": -0.4}, "Zr 4d": {"electrons_per_atom": 3.8, "centre_eV": -1.25, "lower_mark_eV": -2.8, "upper_mark_eV": -0.5}}, "states_at_the_fermi_level_per_eV_per_atom": 0.24, "mean_states_per_eV_per_atom_in_ranges_from_the_fermi_level": {"−1.5 to 0 eV": 0.65, "−0.3 to 0 eV": 0.27, "0 to 0.3 eV": 0.31, "0 to 1.5 eV": 0.52}, "shares_at_the_fermi_level_percent": {"Zr 4d": 31, "Y 4d": 19, "the rest": 50}, "states_at_the_fermi_level_per_eV_per_atom_of_its_element": {"Y 4d": 0.37, "Zr 4d": 0.61}}, "structure": {"cell": {"a": 4.598, "c": 8.966}, "sites": [["Y", "1a", 0, 0, 0], ["Mg", "1c", 0.5, 0.5, 0], ["Mg", "1d", 0.5, 0.5, 0.5], ["Mg", "4i", 0, 0.5, 0.2594], ["Zr", "1b", 0, 0, 0.5]], "relaxed_in": "r²SCAN", "starting_structure": "a calculated one from the Alexandria database"}, "ground_state": {"method": "r²SCAN", "program": "our DFT code", "energy_above_hull_meV_per_atom": 21, "magnetic_order": "antiferromagnetic"}, "notes_on_the_results": {"notes": ["Within 1.5 eV of the Fermi level the density of states, per eV and atom and averaged over about 0.1 eV, is highest (1.23) at −0.65 eV. It stays above half of that from −1.03 to −0.43 eV. Within 1.5 eV of the Fermi level it is lowest (0.24) at −0.10 eV.", "The rest of the states lies in shells that aren't named, such as most elements' outer s, or in no orbital, as between the atoms. At the Fermi level it is so large that the named shells are a poor description. Most metals' empty p shells aren't projected on, so their neighbours' counts and shares take in part of that weight.", "The remaining notes are on the crystal's structure and ground state.", "Learned potentials relaxed some other structures of this formula and put them higher, and DFT didn't calculate them, so one may still be lower."]}, "run_times": {"this_property": ["Our DFT code, r²SCAN single point with density of states (16 atoms, 144 k-points, 800-point k-mesh for the density of states, spin-polarised): 31 s on 16 vCPUs (AMD EPYC)."]}}